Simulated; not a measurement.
{"formula": "NdMn6Sn6", "space_group": "Immm", "property": "Mössbauer parameters", "of": {"nucleus": "119Sn"}, "method": {"name": "r²SCAN", "program": "our DFT code", "known_error": "In our tests its isomer shifts missed 27 measured ones by 0.12 mm/s on average, and its splittings were typically a quarter off, and too large for tin(II)."}, "notes": ["The parameters are for atoms at rest. Velocities are for the γ ray of 23.87 keV. The splitting has the sign of eQVzz, for the excited level's tabulated quadrupole moment Q of −132 mb (Stone, IAEA, INDC(NDS)-0833, 2021). A site's number counts its element's sites in the structure's order.", "The hyperfine field rests on the calculated magnetic order, leaves out its orbital and dipolar parts, and isn't given as a value. At Sb in Pd₂MnSb it was 15% too large (Phys. Rev. C 13, OSTI 7362589).", "The isomer shift is against CaSnO₃ or SnO₂, from the density at the nucleus by a straight line that is fitted to the measured shifts of 27 sites. How well it ranks similar crystals hasn't been tested. Any hyperfine field from the 4f moments of Nd is left out.", "Spin–orbit coupling is left out, which can move the gradients at and beside Sn. In our tests it moved some heavy elements' by next to nothing, and Bi's in Bi₂Se₃ by over half.", "The gradients are those of the magnetic state, whose order, uneven filling of the orbitals or slight distortion can give a site a gradient or an asymmetry that the structure's symmetry forbids.", "Where the asymmetry is near 1, the signs and Vzz's axis say little.", "The remaining notes are on the crystal's structure and ground state.", "Nd is calculated as trivalent, with its 4f electrons held in the core, so their moment and levels are left out. Its PAW file is pslibrary's, regenerated with an added f projector that was set by agreement with VASP.", "The ground state's values with spin–orbit coupling are our DFT code's without it, plus the changes that VASP finds in r²SCAN, since our DFT code can't add it with our PAW files that hold 4f electrons in the core.", "r²SCAN can give a metal moments that are too large, or that the real one lacks, and can choose the wrong order.", "r²SCAN's large moments on Mn made several metals' volumes over 5% too large in our tests."], "caution": "The crystal's structure or ground state is in some doubt; see the notes after the results.", "structure": {"cell": {"a": 5.762, "b": 9.126, "c": 29.554}, "sites": [["Nd", "2a", 0, 0, 0], ["Nd", "4j", 0.5, 0, 0.169], ["Mn", "4h", 0, 0.254, 0.5], ["Mn", "8k", 0.25, 0.25, 0.25], ["Mn", "8l", 0, 0.2526, 0.166], ["Mn", "16o", 0.2508, 0.2475, 0.0834], ["Sn", "4g", 0, 0.3385, 0], ["Sn", "4i", 0, 0, 0.1121], ["Sn", "4i", 0, 0, 0.2235], ["Sn", "4i", 0, 0, 0.4459], ["Sn", "4j", 0.5, 0, 0.0559], ["Sn", "4j", 0.5, 0, 0.279], ["Sn", "4j", 0.5, 0, 0.3934], ["Sn", "8l", 0, 0.1582, 0.3311]], "relaxed_in": "r²SCAN", "starting_structure": "a calculated one from the Materials Project"}, "values": {"sites": {"Sn1": {"isomer_shift_mm_per_s": 2.04, "quadrupole_splitting_mm_per_s": 0.52, "Vzz_1e21_V_per_m2": -6.06, "asymmetry": 0.5, "Vzz_axis": "along b (along its bonds to Nd and Sn)", "contact_hyperfine_field_T": null}, "Sn2": {"isomer_shift_mm_per_s": 1.78, "quadrupole_splitting_mm_per_s": 0.77, "Vzz_1e21_V_per_m2": -9.03, "asymmetry": 0.38, "Vzz_axis": "along b", "contact_hyperfine_field_T": null}, "Sn3": {"isomer_shift_mm_per_s": 1.87, "quadrupole_splitting_mm_per_s": -1.49, "Vzz_1e21_V_per_m2": 17.5, "asymmetry": 0.41, "Vzz_axis": "along c", "contact_hyperfine_field_T": null}, "Sn4": {"isomer_shift_mm_per_s": 2.0, "quadrupole_splitting_mm_per_s": 1.43, "Vzz_1e21_V_per_m2": -17.3, "asymmetry": 0.02, "Vzz_axis": "along b", "contact_hyperfine_field_T": null}, "Sn5": {"isomer_shift_mm_per_s": 1.77, "quadrupole_splitting_mm_per_s": 0.88, "Vzz_1e21_V_per_m2": -10.6, "asymmetry": 0.19, "Vzz_axis": "along b", "contact_hyperfine_field_T": null}, "Sn6": {"isomer_shift_mm_per_s": 1.97, "quadrupole_splitting_mm_per_s": 1.47, "Vzz_1e21_V_per_m2": -16.1, "asymmetry": 0.81, "Vzz_axis": "along b", "contact_hyperfine_field_T": null}, "Sn7": {"isomer_shift_mm_per_s": 2.05, "quadrupole_splitting_mm_per_s": 1.72, "Vzz_1e21_V_per_m2": -20.2, "asymmetry": 0.42, "Vzz_axis": "along b", "contact_hyperfine_field_T": null}, "Sn8": {"isomer_shift_mm_per_s": 1.97, "quadrupole_splitting_mm_per_s": 0.43, "Vzz_1e21_V_per_m2": -5.13, "asymmetry": 0.32, "Vzz_axis": "along its bonds to Nd and Sn", "contact_hyperfine_field_T": null}}, "mean_isomer_shift_mm_per_s": 1.94}, "ground_state": {"method": "r²SCAN", "program": "our DFT code", "energy_above_hull_meV_per_atom": 11, "magnetic_order_without_4f_moments": "ferrimagnetic", "kind_of_order_is_decided_in_this_method": false}, "notes_on_the_results": {"notes": ["At Sn1 the calculation gives a contact hyperfine field of +24.4 T, counted as positive along the crystal's net spin moment.", "At Sn2 the calculation gives a contact hyperfine field of −3.0 T, counted as positive along the crystal's net spin moment.", "At Sn3 the calculation gives a contact hyperfine field of −3.4 T, counted as positive along the crystal's net spin moment.", "At Sn4 the calculation gives a contact hyperfine field of −7.4 T, counted as positive along the crystal's net spin moment.", "At Sn5 the calculation gives a contact hyperfine field of −18.6 T, counted as positive along the crystal's net spin moment.", "At Sn6 the calculation gives a contact hyperfine field of −3.8 T, counted as positive along the crystal's net spin moment.", "At Sn7 the calculation gives a contact hyperfine field of −8.4 T, counted as positive along the crystal's net spin moment.", "At Sn8 the calculation gives a contact hyperfine field of +8.8 T, counted as positive along the crystal's net spin moment.", "By Löwdin's projections, Sn3's valence shell holds 1.49 s and 3.10 p electrons, of which the p orbital along the axis of Vzz holds 0.86 electrons, and the two across it 1.12 each on average; Sn4's valence shell holds 1.55 s and 2.95 p electrons, of which the p orbital along the axis of Vzz holds 1.18 electrons, and the two across it 0.88 each on average; Sn7's valence shell holds 1.57 s and 3.01 p electrons, of which the p orbital along the axis of Vzz holds 1.23 electrons, and the two across it 0.89 each on average. These counts move charge from anions to cations, so they compare only between sites with like neighbours, and to about 0.03 electron. In our tests such counts followed large changes of a gradient, but not always those of about 10%. In a few test crystals an s electron was worth about +3.6 mm/s of shift, and a p electron −0.4.", "The remaining notes are on the crystal's structure and ground state.", "The magnetic order is undecided, since the lowest states are too close to rank with confidence."]}, "run_times": {"this_property": ["Our DFT code, r²SCAN single point with electric field gradients, 2 runs (39 atoms, spin-polarised): 4.6 min (80 k-points) and 9.2 min (200 k-points) on 16 vCPUs (Intel Xeon).", "Our DFT code, r²SCAN single point (39 atoms, 120 k-points, spin-polarised): 9.0 min on 16 vCPUs (Intel Xeon).", "Together these used 6.1 vCPU-hours."]}}